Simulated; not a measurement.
{"formula": "CsPu2O6", "space_group": "P-1", "property": "magnetic ground state among collinear orders", "method": {"name": "r²SCAN", "program": "dft", "known_error": "On compounds of Ce, Yb and the actinides in our tests, it told rightly whether a magnet has a net moment or is an antiferromagnet in 29 of 41, and gave moments to 30 of 43 that have no magnetic order."}, "notes": ["The moments are spins alone, and a site's is that within a sphere whose radius is about 0.4 of its atom's shortest bond.", "A label such as Pu3 counts that element's sites, in the structure's order.", "A partly filled 5f shell has several states in r²SCAN, and a calculation can end in one that is up to 0.1 eV per atom above the lowest, with another gap and another ranking of the magnetic orders. An order of the 5f electrons can distort a crystal far more here than it really does: in our tests it strained a cubic one by 3.5%.", "The moments on plutonium are the spins alone, without the orbital moment, which opposes the spin and is usually as large or larger. The real moments on plutonium, and their order, may be quite different, or they may vanish.", "r²SCAN puts the filled 5f levels of plutonium too high and the empty ones too low, so the real gap may be much wider than r²SCAN's, as it was by 1.5 to 2 eV in our tests of three dioxides."], "caution": "Some of these results are doubtful; see the notes after them.", "structure": {"cell": {"a": 7.881, "b": 7.885, "c": 7.888, "alpha": 90.08, "beta": 119.88, "gamma": 119.79}, "sites": [["Cs", "2i", 0.2461, 0.6095, 0.3714], ["Pu", "1a", 0, 0, 0], ["Pu", "1b", 0, 0, 0.5], ["Pu", "1d", 0.5, 0, 0], ["Pu", "1e", 0.5, 0.5, 0], ["O", "2i", 0.1337, 0.0683, 0.3348], ["O", "2i", 0.21, 0.9217, 0.0584], ["O", "2i", 0.2122, 0.2908, 0.6586], ["O", "2i", 0.2844, 0.9342, 0.7138], ["O", "2i", 0.2903, 0.3391, 0.0823], ["O", "2i", 0.3675, 0.6688, 0.9426]], "relaxed_in": "r²SCAN", "starting_structure": "a calculated one from the Alexandria database"}, "values": {"magnetic_order": "ferromagnetic", "kind_of_order_is_decided_in_this_method": true, "net_moment_μB_per_formula_unit": 5.0, "magnetisation_T": 0.33, "site_moments_μB": {"Pu3": 2.54, "Pu1": 2.56, "Pu2": 1.96, "Pu4": 2.01, "O2": -0.15, "O1": -0.11, "O3": -0.1, "O6": -0.11, "O5": -0.1, "O4": -0.15}, "list_of_orders": [{"order": "parallel spins", "energy_meV_per_magnetic_atom": 0}, {"order": "spins opposed in half of the Pu1–Pu3 pairs at 3.94 Å, none of the Pu3–Pu4 pairs at 3.94 Å and none of the Pu1–Pu2 pairs at 3.94 Å", "energy_meV_per_magnetic_atom": 9.6}, {"order": "spins opposed in none of the Pu1–Pu3 pairs at 3.94 Å, none of the Pu3–Pu4 pairs at 3.94 Å and half of the Pu1–Pu2 pairs at 3.94 Å", "energy_meV_per_magnetic_atom": 10.1}, {"order": "spins opposed in all of the Pu1–Pu3 pairs at 3.94 Å, none of the Pu3–Pu4 pairs at 3.94 Å and none of the Pu1–Pu2 pairs at 3.94 Å", "energy_meV_per_magnetic_atom": 19.1}]}, "ground_state": {"method": "r²SCAN", "program": "dft", "energy_above_hull_meV_per_atom": null}, "notes_on_the_results": {"notes": ["By their coarse meshes of k-points, the list's energies can be several meV off.", "The crystal's relaxation began in space group Fd-3m with 18 atoms in the primitive cell, and didn't keep that symmetry.", "This is the lowest state found from 34 collinear starts. The list's distances and energies, per Pu, are from rougher runs with fewer k-points, on the structure relaxed from parallel spins. With the two compared states relaxed and with the full k-points, the best other state lies 9.0 meV per Pu higher. The list leaves out further states, from +12.3 up.", "The f electrons can settle in several states here, and a plain start needn't reach the lowest. So after a first relaxation and search of the magnetic orders, the DFT code searched for it, on coarse settings and with no symmetry imposed. The r²SCAN structure and order were then found again, starting from that search's orbitals. A lower state may still exist, as in a larger cell. The starts and orders that this record tells of are the second search's. Each search of the orbitals was also tried with a negligible U, of 10⁻⁶ eV, which can change where it ends. The crystal isn't compared with competing phases, since their orbitals weren't searched in that way. The ground state wasn't run with spin–orbit coupling, since such a run can't be started from chosen orbitals here."]}}